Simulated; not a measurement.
{"material": "amorphous Ti₅₇Ta₂₃Pb₁₂Si₈ oxide", "family": "optical oxide films and glasses", "design": {"base": "Ti", "second": "Pb", "second_percent": 12, "third": "Si", "third_percent": 8, "fourth": "Ta", "fourth_percent": 23}, "nominal_atomic_percent": {"O": 66.61, "Pb": 4.01, "Si": 2.67, "Ta": 7.68, "Ti": 19.03}, "method": "One cell of this glass, which learned potentials quenched from the melt and DFT then relaxed. One cell's values scatter about the glass's. Springs kept the hot anions from pairing. So fast a quench leaves more disorder than a real glass has, and the composition may really crystallise or unmix. VASP then calculated the cells in r²SCAN+rVV10 at one k-point, without spin. A cell counts as relaxed if no force is over 0.15 eV/Å. A learned potential proposes how the ions follow a strain or a field, and directions in which it slides are pinned. That can leave one cell's modulus a fifth too high. The moduli are Voigt's averages, an upper bound. Neighbours are counted within 1.32 times the cation's usual distance to its three nearest anions, and their means are over the cations. The mean bond length averages each kind of bond's median. The formation energy is from the elements' crystals and molecules, whose runs had their own cutoff and k-meshes, with no correction. The electrons' responses are plain r²SCAN's. The spectrum is of independent electrons on a finer mesh, with the empty bands raised by HSE06's shift. Tauc's line is fitted where α is 30,000 to 200,000 per cm, and no gap is given where it ends well below the cells' lowest transitions. The index is at 633 nm, from ε∞ in a finite field, with that spectrum's dispersion.", "check_against_measurements": {"summary": "Against measurements on dense films and bulk glasses of oxides and oxynitrides, this method's mean error, and its root-mean-square error in a change, were: density 1% low and 5% (45 cases); Young's modulus 18% low and 21% (29 cases); index 1% high and 3% (34 cases); dielectric constant κ 3% low and 37% (76 cases); Tauc gap 13% low and 23% (31 cases, and 1 with no value). Over amorphous materials of all sorts, they were 1% high and 2% for 50 bond lengths, and 1% high and 13% for 53 coordination numbers. No formation energy or thermal conductivity was compared.", "properties": {"density": {"bar": "met", "least_change_taken_as_resolved": "12%"}, "Young's modulus": {"bar": "missed, with an error in a change of 21% (23% among films), against a bar of 11% and 64% for predicting no change", "least_change_taken_as_resolved": "26%"}, "refractive index": {"bar": "missed, with an error in a change of 4.1% among films, against a bar of 3.5% and 19% for predicting no change", "least_change_taken_as_resolved": "7%"}, "dielectric constant κ": {"bar": "missed, with an error in a change of 37% (45% among films), against a bar of 15% and 90% for predicting no change", "least_change_taken_as_resolved": "57%"}, "Tauc gap": {"bar": "missed, with an error in a change of 23%, against a bar of 9% and 39% for predicting no change", "least_change_taken_as_resolved": "26%"}, "mean bond length": {"bar": "missed, with an error in a change of 2.7% among films, against a bar of 2% and 22% for predicting no change", "least_change_taken_as_resolved": "4%"}, "mean coordination number": {"bar": "missed, with an error in a change of 13% (15% among films), against a bar of 10% and 69% for predicting no change", "least_change_taken_as_resolved": "17%"}}}, "atoms_in_the_cell": {"O": 68, "Pb": 4, "Si": 3, "Ta": 8, "Ti": 19}, "density_g_per_cm3": 5.733, "youngs_modulus_gpa": 121.033, "mean_coordination": 5.529, "mean_bond_length_angstrom": 2.024, "formation_energy_ev_per_atom": -3.058, "bulk_modulus_gpa": 92.373, "shear_modulus_gpa": 47.219, "failures": [], "structure_from_the_learned_potential": {"cubic_cell_side_angstrom": 10.815, "positions_angstrom": {"O": [[1.737, 2.377, 10.804], [6.293, 8.36, 6.773], [0.051, 6.335, 4.467], [1.692, 10.716, 9.74], [0.682, 3.233, 2.411], [3.457, 7.185, 5.397], [7.713, 0.01, 5.818], [0.94, 2.076, 8.174], [9.196, 4.253, 8.514], [6.889, 6.198, 8.178], [4.714, 4.22, 5.589], [3.601, 1.569, 8.752], [6.563, 9.714, 0.593], [2.686, 4.487, 1.52], [8.38, 1.211, 10.696], [9.287, 9.529, 0.2], [0.425, 7.539, 10.276], [2.0, 7.545, 2.969], [2.758, 3.972, 7.444], [0.351, 10.401, 3.661], [8.222, 9.526, 8.622], [6.592, 4.43, 3.535], [2.287, 4.702, 4.599], [9.759, 1.972, 4.144], [8.306, 6.956, 3.903], [5.394, 0.303, 2.911], [10.289, 7.032, 8.118], [6.481, 9.156, 4.194], [8.56, 7.058, 9.902], [4.487, 6.15, 7.443], [10.728, 0.3, 6.276], [4.491, 6.058, 3.163], [6.989, 3.158, 9.702], [2.815, 7.019, 0.438], [2.101, 1.779, 3.976], [6.423, 6.43, 5.371], [9.226, 4.507, 3.851], [1.077, 9.442, 1.187], [2.355, 10.586, 6.816], [6.252, 0.387, 9.08], [4.14, 3.746, 9.842], [1.375, 6.063, 6.926], [2.637, 7.532, 8.848], [4.881, 6.536, 10.348], [0.409, 5.769, 1.502], [5.148, 1.296, 0.345], [6.891, 1.893, 4.219], [5.017, 8.296, 8.784], [10.78, 0.838, 1.476], [3.083, 0.416, 1.763], [4.556, 1.25, 5.239], [8.987, 1.432, 8.021], [3.123, 9.824, 4.296], [10.616, 9.691, 8.305], [9.981, 3.377, 0.01], [5.412, 4.655, 1.241], [4.258, 3.261, 3.19], [10.112, 7.988, 2.237], [3.854, 9.316, 10.647], [8.502, 5.451, 1.561], [4.616, 8.718, 2.282], [9.002, 5.909, 6.349], [0.936, 8.504, 5.741], [1.559, 4.842, 9.772], [8.52, 10.551, 2.815], [9.104, 8.615, 6.082], [5.711, 2.251, 7.447], [7.524, 3.651, 6.047]], "Pb": [[4.876, 10.294, 7.32], [8.22, 3.01, 2.31], [6.958, 6.978, 0.801], [10.079, 2.887, 6.442]], "Si": [[5.684, 7.192, 7.751], [3.846, 7.81, 9.961], [5.143, 4.595, 2.847]], "Ta": [[5.37, 2.124, 9.484], [3.246, 5.363, 6.24], [9.069, 10.351, 7.037], [7.772, 5.204, 4.973], [3.661, 7.736, 3.623], [4.826, 10.29, 1.151], [9.765, 6.113, 2.771], [5.8, 2.717, 5.69]], "Ti": [[10.094, 9.817, 2.011], [7.641, 10.517, 10.153], [8.669, 5.942, 8.307], [1.613, 0.466, 0.59], [0.31, 1.491, 3.25], [7.381, 8.075, 5.243], [2.42, 2.951, 8.923], [2.4, 3.634, 3.219], [0.77, 3.902, 0.589], [10.703, 6.995, 6.057], [1.247, 7.566, 1.214], [3.732, 0.673, 3.742], [9.763, 8.453, 9.594], [8.734, 2.648, 9.51], [7.154, 0.094, 3.934], [1.226, 6.451, 8.848], [1.363, 10.066, 5.244], [3.902, 5.092, 0.251], [1.122, 0.227, 8.033]]}}, "structure_relaxed_by_dft": {"cubic_cell_side_angstrom": 10.807, "positions_angstrom": {"O": [[1.701, 2.376, 10.803], [6.309, 8.346, 6.791], [0.041, 6.341, 4.489], [1.711, 10.709, 9.725], [0.665, 3.224, 2.419], [3.463, 7.185, 5.392], [7.706, 10.674, 5.77], [0.909, 2.065, 8.18], [9.227, 4.221, 8.503], [6.874, 6.136, 8.166], [4.691, 4.233, 5.599], [3.587, 1.594, 8.731], [6.564, 9.719, 0.55], [2.693, 4.466, 1.522], [8.406, 1.203, 10.675], [9.286, 9.508, 0.201], [0.434, 7.533, 10.28], [2.055, 7.542, 2.96], [2.703, 3.978, 7.437], [0.363, 10.385, 3.644], [8.222, 9.494, 8.608], [6.557, 4.379, 3.613], [2.273, 4.701, 4.59], [9.737, 1.954, 4.144], [8.311, 6.984, 3.928], [5.391, 0.319, 2.875], [10.281, 7.02, 8.131], [6.385, 9.13, 4.188], [8.546, 7.045, 9.893], [4.469, 6.126, 7.45], [10.734, 0.275, 6.257], [4.498, 6.055, 3.159], [6.998, 3.173, 9.695], [2.813, 6.975, 0.418], [2.089, 1.766, 3.968], [6.419, 6.471, 5.355], [9.216, 4.511, 3.86], [1.093, 9.433, 1.183], [2.367, 10.597, 6.79], [6.241, 0.405, 9.045], [4.125, 3.772, 9.84], [1.371, 6.089, 6.931], [2.64, 7.533, 8.839], [4.923, 6.556, 10.41], [0.421, 5.752, 1.525], [5.15, 1.31, 0.312], [6.913, 1.85, 4.253], [5.027, 8.258, 8.789], [10.753, 0.828, 1.465], [3.092, 0.431, 1.743], [4.575, 1.24, 5.241], [8.945, 1.394, 7.976], [3.159, 9.833, 4.267], [10.614, 9.684, 8.3], [9.925, 3.39, 0.045], [5.424, 4.611, 1.274], [4.244, 3.232, 3.213], [10.148, 7.976, 2.235], [3.841, 9.317, 10.62], [8.479, 5.469, 1.607], [4.65, 8.699, 2.222], [8.994, 5.902, 6.381], [0.966, 8.503, 5.737], [1.488, 4.814, 9.755], [8.5, 10.469, 2.809], [9.154, 8.567, 6.104], [5.722, 2.272, 7.435], [7.534, 3.665, 6.056]], "Pb": [[4.846, 10.285, 7.305], [8.203, 3.058, 2.249], [6.964, 7.056, 0.85], [10.069, 2.928, 6.41]], "Si": [[5.685, 7.156, 7.746], [3.849, 7.795, 9.964], [5.13, 4.58, 2.881]], "Ta": [[5.347, 2.166, 9.453], [3.209, 5.389, 6.229], [9.078, 10.346, 7.037], [7.77, 5.231, 4.98], [3.714, 7.775, 3.624], [4.822, 10.299, 1.116], [9.783, 6.124, 2.799], [5.812, 2.742, 5.67]], "Ti": [[10.057, 9.817, 1.969], [7.621, 10.527, 10.091], [8.657, 5.908, 8.316], [1.612, 0.452, 0.587], [0.292, 1.475, 3.244], [7.386, 8.131, 5.258], [2.388, 2.971, 8.912], [2.382, 3.63, 3.207], [0.744, 3.897, 0.59], [10.673, 7.041, 6.08], [1.253, 7.56, 1.232], [3.742, 0.709, 3.736], [9.761, 8.436, 9.575], [8.721, 2.634, 9.494], [7.11, 0.061, 3.909], [1.226, 6.447, 8.857], [1.372, 10.067, 5.22], [3.937, 5.099, 0.288], [1.137, 0.228, 8.023]]}}, "run_times": ["melt and quench on the learned potential PET-MAD-S 1.6 (with VASP's single points, to correct its pressure), 6 runs (99 to 102 atoms): 5,918 to 7,634 s each on 4 vCPUs (AMD EPYC).", "r²SCAN+rVV10 relaxation in VASP, 6 runs (99 to 102 atoms): 452 to 2,111 s each on 16 vCPUs (AMD EPYC, Intel Xeon).", "r²SCAN response to a field in VASP, 4 runs (99 to 102 atoms): 1,191 to 3,037 s each on 16 vCPUs (AMD EPYC, Intel Xeon).", "r²SCAN response to a field in VASP (again, by damped steps, as the Born charges had missed their sum rule), 2 runs (102 atoms): 2,224 to 5,489 s each on 16 vCPUs (AMD EPYC, Intel Xeon).", "r²SCAN+rVV10 force constants in VASP, 4 runs (99 to 102 atoms): 620 to 1,097 s each on 16 vCPUs (AMD EPYC, Intel Xeon).", "r²SCAN+rVV10 elastic constants in VASP, 6 runs (99 to 102 atoms): 1,059 to 3,491 s each on 16 vCPUs (AMD EPYC, Intel Xeon).", "HSE06 levels in VASP, 4 runs (99 to 102 atoms): 247 to 363 s each on 16 vCPUs (AMD EPYC, Intel Xeon).", "r²SCAN optical spectrum in VASP, 4 runs (99 to 102 atoms): 659 to 846 s each on 16 vCPUs (AMD EPYC, Intel Xeon)."]}